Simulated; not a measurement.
{"formula": "Sb2Te2S", "space_group": "R-3m", "property": "point defect", "of": {"defect": "Te on S's site"}, "method": {"name": "HSE06 supercell at one k-point, with the atoms held where r²SCAN+rVV10 left them after a search in PBEsol, and corrected for its size", "program": "VASP 6.6.1, with our DFT code for the band gap and the permittivities, and pydefect 0.10.1 for the correction", "known_error": "This sort of defect wasn't checked systematically, but donors' levels deeper than 0.1 eV were 0.3 eV from measured ones on average, and anion vacancies' 0.5 eV."}, "notes": ["An electron that might trap itself beside it wasn't sought. Only the nearest neighbours are listed, so longer bonds may be left out.", "The remaining notes are on the crystal's structure and ground state.", "Without spin–orbit coupling, a narrow gap in r²SCAN+rVV10 of a compound of Sb, Te, Hg or Tl can be too wide as well as too narrow.", "With spin–orbit coupling a gap in r²SCAN+rVV10 is usually too narrow, so it needn't be nearer the real one than the gap without."], "caution": "Some of these results are doubtful; see the notes after them.", "values": {"host_band_gap_eV": 0.46, "stable_charges": [0], "transition_levels": []}, "structure": {"cell": {"a": 4.156, "c": 30.055}, "sites": [["Sb", "6c", 0, 0, 0.3887], ["Te", "6c", 0, 0, 0.2199], ["S", "3a", 0, 0, 0]], "relaxed_in": "r²SCAN+rVV10", "starting_structure": "a calculated one from the Alexandria database"}, "ground_state": {"method": "r²SCAN+rVV10", "program": "our DFT code", "energy_above_hull_meV_per_atom": 2, "magnetic_order": "none"}, "notes_on_the_results": {"notes": ["Charges from +2 to −2 were calculated, in a supercell of 50 atoms whose images lie 11.0 Å apart. There, at one mean-value k-point, away from Γ, VASP relaxed 13 defect structures with PBEsol, and then, with r²SCAN+rVV10, the best at each charge that the defect held. A relaxation stops, often at its first step in the second functional, once it is predicted to gain under 4 meV more in the first or 8 meV in the second, and that gain is counted. One that runs out of steps may have up to 50 meV left. The size correction (after Kumagai and Oba) uses a static permittivity of 17 to 156 by axis, from our DFT code's perturbation theory with r²SCAN. That functional gives this crystal a direct gap of only 0.30 eV, so the permittivity is a rough one, from a coarse k-mesh that avoids the points of high symmetry.", "VASP then ran HSE06 on one of the defect's structures and on the perfect cell, with the atoms held. Those are the states that were stable in r²SCAN or might become so, and the hybrid hasn't tested any other charge. The valence-band top is the perfect cell's highest level, moved by r²SCAN's step from its k-point to the true top, and the gap of 0.5 eV is HSE06's by our DFT code. Spin–orbit coupling is left out, and may narrow that gap by up to a few tenths of an eV.", "The defect is neutral at every Fermi level, with no level found in the gap. No positive state was found to be stable in the gap. No negative state was found to be stable in the gap.", "Counting from the valence-band top, the study from r²SCAN+rVV10's energies, in the same gap, has no level in the gap.", "At a charge of 0, it has 6 Sb at 3.04 Å, where S had 6 Sb at 2.92 Å."]}, "run_times": {"this_property": ["Our DFT code, r²SCAN single point, 2 runs (5 atoms): 6 s (100 k-points) and 8 s (338 k-points) on 4 vCPUs (AMD EPYC).", "Our DFT code, r²SCAN single point with band energies, 4 runs (5 atoms): from 4 s (121 k-points, bands at 4 k-points) to 7 s (169 k-points, bands at 88 k-points) on 4 vCPUs (AMD EPYC), summing to 23 s.", "Our DFT code, HSE06 single point with band energies (5 atoms, 100 k-points, bands at 4 k-points): 38 s on 16 vCPUs (AMD EPYC).", "Our DFT code, r²SCAN DFPT permittivity and Born charges with their ground state (5 atoms, 64 k-points): 3.6 min on 4 vCPUs (AMD EPYC).", "Our DFT code, r²SCAN DFPT Γ-point phonons with their ground state (5 atoms, 64 k-points): 7.0 min on 4 vCPUs (AMD EPYC).", "pydefect, finite-size charge corrections, 12 runs: 2 to 3 s each on 4 vCPUs (AMD EPYC), summing to 31 s.", "Its runs, timed or not, include those on the perfect crystal, and the semilocal search for the defect's structures."]}}